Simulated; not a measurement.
{"formula": "SrYAlSe4", "space_group": "P2_1/m", "property": "band gap", "method": {"name": "HSE06, without phonons or spin–orbit coupling, but for the values that name the coupling", "program": "dft", "known_error": "In our tests on 150 semiconductors to which it gave 1 to 4 eV, HSE06 missed the measured gap by 0.3 eV on average, and was up to about 1 eV too narrow in ionic ones."}, "notes": ["Coordinates of k are in the reciprocal axes of the conventional cell."], "values": {"band_gap_eV": 2.04, "gap_type": "indirect", "valence_top_at": "Γ", "conduction_bottom_at": "zone-boundary point k = (0.5, 0, 0)", "least_direct_gap_eV": 2.32, "least_direct_gap_at": "zone-boundary point k = (0.5, 0, 0)", "band_gap_with_spin_orbit_eV": 2.01}, "structure": {"cell": {"a": 6.749, "b": 6.919, "c": 8.263, "beta": 107.14}, "sites": [["Sr", "2e", 0.2408, 0.25, 0.0582], ["Y", "2e", 0.2262, 0.25, 0.5558], ["Al", "2e", 0.7627, 0.25, 0.681], ["Se", "2e", 0.553, 0.25, 0.401], ["Se", "2e", 0.5646, 0.25, 0.87], ["Se", "4f", 0.0067, 0.5068, 0.7316]], "relaxed_in": "r²SCAN+rVV10", "starting_structure": "a calculated one from the Alexandria database"}, "ground_state": {"method": "r²SCAN+rVV10", "program": "dft", "energy_above_hull_meV_per_atom": 72, "band_gap_eV": 1.63, "magnetic_order": "none"}, "notes_on_the_results": {"notes": ["The gap with spin–orbit coupling is HSE06's, less the 0.03 eV that the coupling takes from the gap in r²SCAN on this structure."]}, "run_times": {"this_property": ["HSE06 single point with band energies (14 atoms, 24 k-points, bands at 3 k-points): 24 s on 16 vCPUs (AMD EPYC).", "r²SCAN single point (14 atoms, 24 k-points): 13 s on 4 vCPUs (AMD EPYC).", "r²SCAN single point (14 atoms, 120 k-points): 10 s on 16 vCPUs (AMD EPYC).", "r²SCAN single point with band energies, 2 runs (14 atoms, 24 k-points): 10 s (bands at 40 k-points) and 12 s (bands at 85 k-points) on 16 vCPUs (AMD EPYC).", "r²SCAN single point with band energies (14 atoms, 24 k-points, bands at 10 k-points): 13 s on 4 vCPUs (AMD EPYC).", "r²SCAN+SOC single point with band energies (14 atoms, 24 k-points, with a search for the band edges over many further k-points): 21 s on 16 vCPUs (AMD EPYC).", "Together these used 22 vCPU-minutes.", "Of these, the runs added for a study of the band edges with spin–orbit coupling (methods run: r²SCAN, r²SCAN+SOC) used 16 vCPU-minutes.", "A calculation may also rest on runs that weren't added for it."]}}